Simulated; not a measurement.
{"material": "a (001) superlattice of rutile TiO₂ and GeO₂, with 5 and 1 planes of cations in turn, stress-free", "wanted": "its permittivity, soft modes and gap, as a capacitor's dielectric", "series": ["a (001) superlattice of rutile TiO₂ and another oxide, with 5 and 1 planes of cations in turn, stress-free: that oxide changes", "a (001) superlattice of rutile TiO₂ and GeO₂, stress-free: the number of planes of each changes", "a (hkl) superlattice of rutile TiO₂ and GeO₂, with 5 and 1 planes of cations in turn, stress-free: the layers' plane changes"], "method": "Plane-wave PAW DFT in VASP 6.6.1 (a patched build, r10), at 0 K and without spin, in a neutral periodic cell, Ti₁₀Ge₂O₂₄. It has a cutoff of 600 eV, mostly the GW potentials, a correction for Pulay stress, and 8 k-points, moved a quarter of a step off Γ. The learned potential PET-MAD searched for distortions from 34 shaken starts, and PBEsol relaxed its lowest 2 minima and went on from the lowest. Each functional relaxed the atoms and the lattice itself, and went on downhill wherever a vibration at Γ was unstable, alone or with a strain, whose stiffness was taken from the learned potential. So only distortions with this cell's period were tried. Force constants are by central differences: along all 105 directions in PBEsol, and along the soft and polar ones (18 in r²SCAN+rVV10 and 18 in the LDA) in the others, with PBEsol's between the rest. Optical permittivities and Born charges are by perturbation theory, which VASP doesn't have for meta-GGAs. So each permittivity that is labelled r²SCAN+rVV10 has that functional's structure and forces, but PBEsol's optical part and Born charges on that structure. For fields of 1 MV/cm, the atoms are relaxed at fixed strain under the field's forces on their zero-field Born charges, with the symmetry that the field leaves. Gaps are on a finer mesh through Γ. A hybrid's is for the r²SCAN+rVV10 structure, as PBEsol's gap there plus the hybrid's change from it on a coarse mesh. The dielectric-dependent hybrid is PBE0 with its share of exact exchange set to 1 over PBEsol's mean optical permittivity there. In r²SCAN+rVV10 the force on an atom of Ge has a numerical ripple as it crosses the real-space grid. That was measured by sliding the whole crystal rigidly, at one k-point, and taken off the force constants, though some of it remains in the structure and in the values in a field. ", "definitions": "Permittivities are relative and at fixed strain, for one domain with classical ions at 0 K, and have no part from moving walls, hopping defects or carriers. a, b and c are the conventional axes of the ideal rutile structure, as this cell deforms them. Where it shears them, values along a, b and c are along the three perpendicular directions that lie nearest to them. A mean is a third of the trace. A numerical range is for every force constant being 0.1 eV/Å² stiffer or softer, and a permittivity is given as over a value where a direction that carries a dipole is too flat to resolve. The permittivity between two fields is the change in electric displacement over the change in field, each applied to the relaxed cell. An axis's soft mode is the lowest transverse vibration that gives at least a tenth of the ions' permittivity along it, or else the one that gives most. Where several give about a tenth, a slight change in the forces can change which that is. A negative frequency is an imaginary one. A polar distortion is one that allows a polarisation which the ions on their ideal sites wouldn't, and may be only a dopant's off-centring. Shifts are from the nearest ideal sites, less the anions' mean shift. Their polarisation has no part from the electrons, and includes that of the atoms that move around a dopant or vacancy, which isn't ferroelectricity. Space groups hold within 0.012 Å, and coordinations are Hoppe's effective ones. A cell's framework is the bonds of the cations on Ti's sites, up to 1.3 times each one's mean length. The cell counts as its phase while it keeps most of the ideal framework's bonds, gains few others, and keeps roughly its shape, so it may be tilted, distorted, or rebuilt around a dopant.", "known_errors": ["Against measurements, where the first method is judged by marks that were set beforehand. In these checks alone, a cell with any polar distortion counts as having a 1/ε of 0, since none of the measured crystals is ferroelectric.", "1/ε of rutile, anatase, SnO₂ and GeO₂ at room temperature, in r²SCAN+rVV10, PBEsol and the LDA: 7 values are off by a mean 27%, 31% and 21%, or with signs −23%, −31% and −19% (mark 20%). That misses.", "1/ε of rutile, titanates and BaZrO₃ under 50 K, in r²SCAN+rVV10, PBEsol and the LDA: 6 values are off by a mean 32%, 49% and 31%, or with signs −27%, −49% and −2.7% (mark 20%). That misses.", "1/ε between undoped oxides or their axes, in r²SCAN+rVV10, PBEsol and the LDA: 20 changes are off by 23%, 24% and 26% of their mean size (mark 50%); the sign is right in 20, 20 and 20 of 20 (mark 80%). That passes. Scored again afterwards, with each polar cell's own permittivity: 20 changes are off by 24%, 26% and 26% of their mean size; the sign is right in 20, 19 and 20 of 20.", "SrTiO₃'s permittivity between ±1 MV/cm at room temperature, from a fit that is probably extrapolated, and which of two directions in rutile a field lowers more, in r²SCAN+rVV10, PBEsol and the LDA: 1 value is off by 39%, 54% and 17%, or with signs 39%, 54% and 17% (mark 30%); the sign is right in 1, 1 and 1 of 1 (mark 100%). That misses.", "Undoped oxides' soft modes at room temperature, in r²SCAN+rVV10, PBEsol and the LDA: 11 values are off by a mean 17%, 27% and 15%, or with signs −14%, −27% and −9% (mark 15%). That misses.", "Undoped oxides' lattice constants at room temperature, in r²SCAN+rVV10, PBEsol and the LDA: 12 values are off by a mean 0.2%, 0.3% and 1.2%, or with signs −0.2%, −0.3% and −1.2% (mark 0.5%). That passes.", "Undoped oxides' optical permittivity, which for the first method is PBEsol's on its structure, in r²SCAN+rVV10, PBEsol and the LDA: 7 values are off by a mean 15%, 16% and 15%, or with signs 15%, 16% and 15% (mark 10%). That misses.", "Undoped oxides' gaps, mostly optical ones, in HSE06, the dielectric-dependent hybrid, r²SCAN+rVV10, PBEsol and the LDA: 18 values are off by a mean 8%, 6%, 29%, 42% and 40%, or with signs −2.6%, 3.0%, −29%, −42% and −40% (mark 10%); 11 changes are off by 38%, 20%, 38%, 48% and 43% of their mean size (mark 50%); the sign is right in 10, 11, 10, 9 and 10 of 11 (mark 80%). That passes.", "No superlattice has a check against measurements.", "Undoped rutile TiO₂ is much too soft here. Its permittivity in r²SCAN+rVV10 is about 270 along a and 440 along c, against a measured 90 and 167 at room temperature, and 115 and 251 at 4 K (Samara and Peercy). So it probably turns polar too readily with strain or dopants. In PBEsol even the stress-free crystal distorts, by its vibration at (½, ½, ¼), which the real one doesn't.", "A ferroelectric cell's permittivity is that of one frozen domain. So a dopant or strain that makes it more polar can lower it here, and yet raise it at room temperature, by bringing the Curie point nearer. No such permittivity has a check against measurements.", "A finer k-mesh moved a soft mode's force constant by up to 0.1 eV/Å² in rutile, anatase and SrTiO₃, which is about 3% of a permittivity of 100, and 30% of one of 1,000. Equivalent axes can differ by as much. Four cases were repeated whole on finer meshes, which moved their gaps by under 1%.", "In the first 63 repeats in Quantum ESPRESSO, with other potentials, PBEsol's 1/ε differed by a median 3%. Soft crystals differed more: KTaO₃'s permittivity was about 330 here and 2,500 there, and BaO's 109 and 75.", "The learned potential slightly favours polar forms. Of the first 135 cells that were searched again from another seed, two ended lower, by 1 and 4 meV per formula unit. "], "static_permittivity_normal_to_the_layers": {"r²SCAN+rVV10": 144, "PBEsol": 205, "LDA": 141}, "static_permittivity_along_a_b_c": {"r²SCAN+rVV10": [139, 139, 144], "PBEsol": [144, 144, 205], "LDA": [128, 128, 141]}, "mean_static_permittivity": {"r²SCAN+rVV10": 140, "PBEsol": 165, "LDA": 132}, "principal_static_permittivities": {"r²SCAN+rVV10": [128, 132, 162], "PBEsol": [114, 170, 210], "LDA": [110, 130, 156]}, "optical_permittivity_along_a_b_c": {"PBEsol on the r²SCAN+rVV10 structure": [6.73, 6.73, 8.0], "PBEsol": [6.62, 6.62, 7.95], "LDA": [6.77, 6.77, 8.01]}, "normal to the layers": {"static_permittivity's_numerical_range": {"r²SCAN+rVV10": [138, 150], "PBEsol": [192, 220], "LDA": [135, 146]}, "permittivity_between_fields_of_±1_MV_per_cm": {"r²SCAN+rVV10": 131, "PBEsol": 160, "LDA": 129}, "polarisation_gained_in_each_field_uC_per_cm2": {"r²SCAN+rVV10": [11.53, 11.53], "PBEsol": [14.09, 14.09], "LDA": [11.3, 11.3]}, "energy_stored_in_each_field_J_per_cm3": {"r²SCAN+rVV10": [5.5, 5.5], "PBEsol": [6.27, 6.27], "LDA": [5.39, 5.39]}}, "soft_mode_along_a_b_c_per_cm": {"r²SCAN+rVV10": [77, 77, 109], "PBEsol": [64, 64, 90], "LDA": [81, 81, 111]}, "its_share_of_the_ions'_permittivity": {"r²SCAN+rVV10": [0.24, 0.24, 0.56], "PBEsol": [0.36, 0.36, 0.71], "LDA": [0.2, 0.2, 0.55]}, "the_cell's_lowest_and_highest_optical_vibration_per_cm": {"PBEsol": [53, 797]}, "gap_eV": {"r²SCAN+rVV10": 2.15, "PBEsol": 1.78, "LDA": 1.72, "HSE06": 3.38, "dielectric-dependent hybrid": 3.08}, "dielectric-dependent_hybrid's_share_of_exact_exchange": 0.14, "space_group": {"r²SCAN+rVV10": "C2/m", "PBEsol": "C2/m", "LDA": "C2/m"}, "a_b_c_A": {"r²SCAN+rVV10": [4.556, 4.556, 2.942], "PBEsol": [4.568, 4.568, 2.935], "LDA": [4.526, 4.526, 2.914]}, "angles_deg": {"r²SCAN+rVV10": [90.1, 90.1, 89.8], "PBEsol": [90.1, 90.1, 89.8], "LDA": [90.0, 90.0, 89.9]}, "volume_per_formula_unit_A3": {"r²SCAN+rVV10": 30.54, "PBEsol": 30.62, "LDA": 29.85}, "mean_polar_shift_of_Ti_along_a_b_c_A": {"r²SCAN+rVV10": [0.0, 0.0, 0.0], "PBEsol": [0.0, 0.0, 0.0], "LDA": [0.0, 0.0, 0.0]}, "what_explains_them_in_r²SCAN+rVV10": {"by_element": {"Ti": {"mean_bond_A": 1.95, "shortest_bond_A": 1.896, "coordination": 5.9, "largest_shift_A": 0.09, "mean_PBEsol_born_charge_along_a_b_c_e": [6.02, 6.02, 7.24]}, "Ge": {"mean_bond_A": 1.901, "shortest_bond_A": 1.886, "coordination": 6.0, "largest_shift_A": 0.0, "mean_PBEsol_born_charge_along_a_b_c_e": [4.79, 4.79, 5.56]}, "O": {"largest_shift_A": 0.05, "mean_PBEsol_born_charge_along_a_b_c_e": [-2.91, -2.91, -3.48]}}, "framework's_bonds": {"ideal": 72, "lost": 0, "new": 0}, "valence_edge": {"over_the_mean_potential_at_the_oxygen_cores_eV": 122.87, "elements'_shares": {"O": 0.98}}, "conduction_edge": {"over_the_mean_potential_at_the_oxygen_cores_eV": 125.02, "elements'_shares": {"Ti": 0.89, "O": 0.06, "Ge": 0.05}}}, "changes": {"from": "rutile TiO₂, stress-free", "1000 over the mean static permittivity": {"r²SCAN+rVV10": 4.0, "PBEsol": 4.0, "LDA": 3.5, "methods_agree_on_the_sign": "yes"}, "the gap, in eV": {"r²SCAN+rVV10": -0.06, "PBEsol": -0.09, "LDA": -0.12, "HSE06": -0.02, "dielectric-dependent hybrid": 0.08, "methods_agree_on_the_sign": "no"}}, "r²SCAN+rVV10_structure": {"cell_A": [[4.556, 0.007, -0.002], [0.007, 4.556, -0.002], [-0.008, -0.008, 17.653]], "fractional_positions": {"Ti": "0.9898 0.9898 0.9990; 0.4861 0.4861 0.0829; 0.0000 0.0000 0.1667; 0.5139 0.5139 0.2504; 0.0102 0.0102 0.3343; 0.9898 0.9898 0.4990; 0.4861 0.4861 0.5829; 0.0000 0.0000 0.6667; 0.5139 0.5139 0.7504; 0.0102 0.0102 0.8343", "Ge": "0.5000 0.5000 0.4167; 0.5000 0.5000 0.9167", "O": "0.3067 0.3067 0.9971; 0.6923 0.6923 0.9972; 0.1952 0.8042 0.0830; 0.8042 0.1952 0.0830; 0.3044 0.3044 0.1672; 0.6956 0.6956 0.1661; 0.1958 0.8048 0.2503; 0.8048 0.1958 0.2503; 0.3077 0.3077 0.3361; 0.6933 0.6933 0.3363; 0.2002 0.7998 0.4167; 0.7998 0.2002 0.4167; 0.3067 0.3067 0.4971; 0.6923 0.6923 0.4972; 0.1952 0.8042 0.5830; 0.8042 0.1952 0.5830; 0.3044 0.3044 0.6672; 0.6956 0.6956 0.6661; 0.1958 0.8048 0.7503; 0.8048 0.1958 0.7503; 0.3077 0.3077 0.8361; 0.6933 0.6933 0.8363; 0.2002 0.7998 0.9167; 0.7998 0.2002 0.9167"}}, "run_times": ["a search with the learned potential PET-MAD, 3 runs (24 to 36 atoms): 45 to 217 s each on 16 vCPUs (AMD EPYC).", "PBEsol relaxation in VASP, 3 runs (36 atoms): 169 to 382 s each on 32 vCPUs (AMD EPYC).", "PBEsol forces on displaced atoms in VASP, 2 runs (36 atoms): 935 to 1,773 s each on 32 vCPUs (AMD EPYC, Intel Xeon).", "r²SCAN+rVV10 relaxation in VASP (36 atoms): 975 s on 32 vCPUs (AMD EPYC).", "PBEsol permittivity and Born charges by perturbation theory in VASP, 2 runs (36 atoms): 1,286 to 1,494 s each on 32 vCPUs (AMD EPYC).", "r²SCAN+rVV10 forces on displaced atoms in VASP, 2 runs (36 atoms): 1,338 to 1,416 s each on 32 vCPUs (AMD EPYC).", "r²SCAN+rVV10 forces on a crystal that slides across the grid in VASP, 3 runs (24 to 36 atoms): 154 to 1,070 s each on 16 vCPUs (AMD EPYC, Intel Xeon).", "r²SCAN+rVV10 relaxation under constant forces in VASP (36 atoms): 1,260 s on 32 vCPUs (AMD EPYC).", "r²SCAN+rVV10 levels on a fine mesh in VASP (36 atoms): 750 s on 32 vCPUs (AMD EPYC).", "PBEsol relaxation under constant forces in VASP (36 atoms): 392 s on 32 vCPUs (AMD EPYC).", "PBEsol levels on a fine mesh in VASP, 2 runs (36 atoms): 414 to 569 s each on 32 vCPUs (AMD EPYC).", "LDA relaxation in VASP (36 atoms): 398 s on 32 vCPUs (AMD EPYC).", "LDA forces on displaced atoms in VASP (36 atoms): 892 s on 32 vCPUs (AMD EPYC).", "LDA permittivity and Born charges by perturbation theory in VASP (36 atoms): 1,380 s on 32 vCPUs (Intel Xeon).", "LDA relaxation under constant forces in VASP (36 atoms): 295 s on 32 vCPUs (Intel Xeon).", "LDA levels on a fine mesh in VASP (36 atoms): 571 s on 32 vCPUs (AMD EPYC).", "HSE06 single point in VASP, 3 runs (24 to 36 atoms): 557 to 1,899 s each on 32 vCPUs (AMD EPYC, Intel Xeon).", "dielectric-dependent hybrid single point in VASP (36 atoms): 1,542 s on 32 vCPUs (AMD EPYC).", "PBEsol relaxation in VASP, 6 runs (24 atoms): 185 to 577 s each on 16 vCPUs (AMD EPYC, Intel Xeon).", "PBEsol forces on displaced atoms in VASP, 9 runs (24 atoms): 512 to 931 s each on 16 vCPUs (AMD EPYC, Intel Xeon).", "r²SCAN+rVV10 relaxation in VASP, 4 runs (24 atoms): 936 to 1,492 s each on 16 vCPUs (AMD EPYC, Intel Xeon).", "PBEsol permittivity and Born charges by perturbation theory in VASP, 2 runs (24 atoms): 937 to 1,226 s each on 16 vCPUs (AMD EPYC).", "r²SCAN+rVV10 forces on displaced atoms in VASP, 4 runs (24 atoms): 676 to 924 s each on 16 vCPUs (AMD EPYC, Intel Xeon).", "LDA relaxation in VASP, 2 runs (24 atoms): 311 to 877 s each on 16 vCPUs (AMD EPYC).", "LDA forces on displaced atoms in VASP, 2 runs (24 atoms): 286 to 407 s each on 16 vCPUs (AMD EPYC, Intel Xeon).", "PBEsol levels on a fine mesh in VASP, 2 runs (24 atoms): 126 to 295 s each on 16 vCPUs (AMD EPYC, Intel Xeon)."]}